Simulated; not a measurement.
{"formula": "BaLa4Ti4O15", "space_group": "P-3c1", "property": "band gap", "method": {"name": "HSE06, without phonons or spin–orbit coupling, but for the values that name the coupling", "program": "dft"}, "values": {"band_gap_eV": 4.23, "gap_type": "direct", "valence_top_at": "Γ", "conduction_bottom_at": "Γ", "least_direct_gap_eV": 4.23, "band_gap_with_spin_orbit_eV": 4.2}, "measured": ["Measured: band gap 3.85 eV (powder, diffuse reflectance onset)."], "structure": {"cell": {"a": 5.586, "c": 22.044}, "sites": [["Ba", "2a", 0, 0, 0.25], ["La", "4d", "1/3", "2/3", 0.0401], ["La", "4d", "1/3", "2/3", 0.3579], ["Ti", "4c", 0, 0, 0.0889], ["Ti", "4d", "1/3", "2/3", 0.1977], ["O", "6f", 0.4764, 0, 0.25], ["O", "12g", 0.1054, 0.3392, 0.4476], ["O", "12g", 0.1161, 0.3423, 0.6471]], "relaxed_in": "r²SCAN", "starting_structure": "a calculated one from the Alexandria database"}, "ground_state": {"method": "r²SCAN", "program": "dft", "energy_above_hull_meV_per_atom": 20, "band_gap_eV": 3.12, "magnetic_order": "none"}, "notes_on_the_results": {"notes": ["The gap with spin–orbit coupling is HSE06's, less the 0.03 eV that the coupling takes from the gap in r²SCAN on this structure.", "The remaining notes are on the crystal's structure and ground state.", "Another structure of this formula, one from the Materials Project in space group P3c1, lies 9 meV per atom below the crystal."], "on_the_method": {"known_error": "In our tests on 35 oxides of early transition metals to which it gave over 4 eV, HSE06's gap was always wider than the measured one, mostly an edge of absorption, by 1.0 eV on average."}}, "run_times": {"this_property": ["HSE06 single point with band energies (48 atoms, 16 k-points, bands at 4 k-points): 50 s on 32 vCPUs (Intel Xeon).", "r²SCAN+SOC single point with band energies (48 atoms, 16 k-points, with a search for the band edges over many further k-points): 32 s on 16 vCPUs (AMD EPYC).", "Together these used 35 vCPU-minutes.", "Of these, the runs added for a study of the band edges with spin–orbit coupling (methods run: r²SCAN+SOC) used 8.5 vCPU-minutes.", "A calculation may also rest on runs that weren't added for it."]}}